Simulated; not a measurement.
{"formula": "Ti6Fe5Rh", "space_group": "Cmmm", "property": "electric field gradients and quadrupole couplings", "method": {"name": "r²SCAN", "program": "dft", "known_error": "In our tests on 74 crystals, none a known magnet or with a U, 83 quadrupole couplings lay typically 10% from the measured ones, but small ones can be far off, and in four salts with nearly degenerate d orbitals Fe's Mössbauer splittings were mostly 1.6 to 3 times too large."}, "notes": ["The gradients are for atoms at rest. Vzz is the tensor's principal value of largest size. A coupling is the size of eQVzz/h, for the isotope's tabulated quadrupole moment Q (Stone, IAEA, INDC(NDS)-0833, 2021). A site's number counts its element's sites in the structure's order.", "The gradients are those of the magnetic state, whose order, uneven filling of the orbitals or slight distortion can give a site a gradient or an asymmetry that the structure's symmetry forbids. Where it makes a site's atoms differ, the largest is given. An NQR line leaves out the hyperfine field of that order, which would split it.", "The remaining notes are on the crystal's structure and ground state.", "r²SCAN puts the magnetic metals Cr, Fe and Co too low in energy beside many of their compounds, so one that has been made can seem unstable, most of all where that element is among its competing phases.", "r²SCAN can give a metal moments that are too large, or that the real one lacks, and can choose the wrong order."], "caution": "Some of these results are doubtful; see the notes after them.", "values": {"sites": {"Ti1": {"Vzz_1e21_V_per_m2": 0.14, "asymmetry": 0.43, "Vzz_axis": "along a", "isotope": "49Ti", "quadrupole_coupling_size_MHz": 0.825, "highest_NQR_line_MHz": 0.173}, "Ti2": {"Vzz_1e21_V_per_m2": 0.18, "asymmetry": 0.08, "Vzz_axis": "towards a neighbouring Fe", "isotope": "49Ti", "quadrupole_coupling_size_MHz": 1.08, "highest_NQR_line_MHz": 0.231}, "Fe1": {"Vzz_1e21_V_per_m2": 1.67, "asymmetry": 0.13}, "Fe2": {"Vzz_1e21_V_per_m2": null}, "Fe3": {"Vzz_1e21_V_per_m2": -0.85, "asymmetry": 0.36}, "Rh": {"Vzz_1e21_V_per_m2": -1.03, "asymmetry": 0.65}}}, "structure": {"cell": {"a": 4.232, "b": 12.685, "c": 5.982}, "sites": [["Ti", "4k", 0, 0, 0.2417], ["Ti", "8n", 0, 0.3298, 0.2471], ["Fe", "2b", 0.5, 0, 0], ["Fe", "4i", 0, 0.1662, 0], ["Fe", "4j", 0, 0.1665, 0.5], ["Rh", "2c", 0.5, 0, 0.5]], "relaxed_in": "r²SCAN", "starting_structure": "a calculated one from the Alexandria database"}, "ground_state": {"method": "r²SCAN", "program": "dft", "energy_above_hull_meV_per_atom": 10, "magnetic_order": "ferrimagnetic"}, "notes_on_the_results": {"notes": ["In 10²¹ V/m², Vzz comes out as +0.11 (asymmetry 0.57) at Fe2. That isn't given as a value, since it changes much with the k-points.", "At Ti1, a coarser mesh of k-points changes the gradient by 25%.", "At Ti2, a coarser mesh of k-points changes the gradient by 25%.", "At Fe1, Fe3 and Rh, a coarser mesh of k-points may change the gradient by up to a quarter, or by 0.04 × 10²¹ V/m² where it is small."]}, "run_times": {"this_property": ["r²SCAN single point with electric field gradients, 2 runs (12 atoms, spin-polarised): 70 s (540 k-points) and 1.9 min (1,152 k-points) on 16 vCPUs (AMD EPYC)."]}}